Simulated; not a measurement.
{"formula": "Pb2NpO5", "space_group": "Immm", "property": "refractive index and optical absorption", "method": {"name": "r²SCAN by independent particles, moved to HSE06's gap, without excitons, local fields, phonons or spin–orbit coupling", "program": "dft", "known_error": "We have no test on magnets, and in our tests on 54 other crystals with direct gaps over 1.2 eV, it missed the refractive index measured below the gap by 3% on average."}, "notes": ["In a magnet one shift for all transitions is crude, and those within an ion's own shell, which colour many such crystals, are missing. With Pb and Np, spin–orbit coupling could lower the edge by anything from almost nothing to about 1.2 eV, and no value from this spectrum is corrected for that. If p, d or f levels of Pb and Np form a band edge, spin–orbit coupling mixes them, which can brighten a weak or forbidden transition, though not one that parity forbids. r²SCAN misplaces the f levels of Np, so the transitions from or to them are unreliable.", "Spin–orbit coupling, which is left out, splits a partly filled f shell, and may change the gap and this spectrum markedly.", "The onsets share the error of HSE06's gap. We have no test on such magnets, and in our tests on four magnetic dioxides of actinides HSE06 missed the measured gap by 0.3 eV on average.", "The remaining notes are on the crystal's structure and ground state.", "A partly filled 5f shell has several states in r²SCAN, and a calculation can end in one that is up to 0.1 eV per atom above the lowest, with another gap and another ranking of the magnetic orders.", "The ground state's moments on neptunium are the spins alone, without the orbital moments that spin–orbit coupling brings. The real moments on neptunium, and their order, may be quite different, or they may vanish.", "r²SCAN puts the filled 5f levels of neptunium too high and the empty ones too low, so the real gap may be much wider than r²SCAN's, as it was by 1.5 to 2 eV in our tests of three dioxides.", "With spin–orbit coupling a gap in r²SCAN is usually too narrow, so it needn't be nearer the real one than the gap without.", "r²SCAN can choose the wrong magnetic order, or give one to a crystal that really has none."], "values": {"refractive_index_at_long_wavelengths": 2.33, "electronic_permittivity": 5.42, "refractive_index_at_589_nm": 2.43, "refractive_index_at_589_nm_by_polarisation": {"along a": 2.39, "along b": 2.38, "along c": 2.53}, "birefringence_at_long_wavelengths": 0.13, "birefringence_at_589_nm": 0.141, "abbe_number": 16, "onset_of_direct_absorption_at_1_per_μm_eV": 3.37, "onset_above_band_gap_eV": 0.34, "onset_of_direct_absorption_at_10_per_μm_eV": 3.74, "direct_absorption_at_589_nm_per_μm": 0, "efficiency_of_an_ideal_solar_cell_0.5_μm_thick_by_direct_absorption_percent": 1.9}, "structure": {"cell": {"a": 4.236, "b": 5.873, "c": 10.535}, "sites": [["Pb", "4i", 0, 0, 0.3289], ["Np", "2a", 0, 0, 0], ["O", "2b", 0, 0.5, 0.5], ["O", "8l", 0, 0.2353, 0.1432]], "relaxed_in": "r²SCAN", "starting_structure": "a calculated one from the Alexandria database"}, "ground_state": {"method": "r²SCAN", "program": "dft", "energy_above_hull_meV_per_atom": 2, "magnetic_order": "antiferromagnetic"}, "notes_on_the_results": {"notes": ["Every transition is moved up by 1.20 eV, which makes the least direct gap 3.12 eV, as in HSE06. The band gap in HSE06 is 3.02 eV, and without phonons nothing is absorbed between the two.", "The transition across r²SCAN's least direct gap is forbidden or nearly so: its Kane energy 2|p|²/m is under 0.01 eV. No transition at that point up to 3.0 eV higher has a mean Kane energy of 1 eV.", "The polarisations' onsets lie close together: their spread, from where one reaches 1 per μm to where all do, is 0.05 eV.", "Up to 10 eV, the mean ε₂, smoothed by 0.1 eV, has peaks of 4.3 at 4.5 eV, 8.1 at 6.7 eV and 9.1 at 7.4 eV.", "Sunlight (AM1.5G) offers 1.7 mA/cm² above the band gap of 3.02 eV, of which a film 500 nm thick on a mirror, with no reflection at its front, absorbs 0.8 by direct transitions. With only the radiative loss of a perfect absorber with that gap, a film's efficiency would be 1.9%."]}, "run_times": {"this_property": ["HSE06 single point with band energies, 2 runs (16 atoms, 30 k-points, bands at 5 k-points, spin-polarised): 5.7 to 9.1 min each on 16 vCPUs.", "PBEsol+U single point, 2 runs (16 atoms, 12 k-points, spin-polarised): 11 to 13 s each on 4 vCPUs (Intel Xeon 6975P-C).", "PBEsol+U search for the lowest filling of the orbitals (16 atoms, 12 k-points, spin-polarised, light settings): 16 s on 4 vCPUs (Intel Xeon Platinum 8488C).", "r²SCAN single point with independent-particle optics, 2 runs (16 atoms, 216 k-points, spin-polarised): 38 s (1 k-point for the optics, 49 empty bands) and 9.9 min (78 empty bands, k·p interpolation between the k-points) on 16 vCPUs (Intel Xeon).", "Together these used 6.8 vCPU-hours."]}}